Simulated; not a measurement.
{"formula": "LaS", "space_group": "Fm-3m", "property": "surface energy and work function", "of": {"face": "(1 1 1)", "termination": "half a plane of La, with S at 1.69 Å beneath it as cut"}, "method": {"name": "r²SCAN+rVV10 on a slab", "program": "dft", "known_error": "In our r²SCAN tests, work functions were 0.2 eV too low on average and up to 0.7 (37 faces of 16 crystals), and five elements' mean surface energies within 21% of measurement; compounds' are untested."}, "notes": ["The surface stress is rough: in our test on one face of a metal, it went from 0.8 to 1.9 N/m with the mesh and the thickness.", "The cut leaves half of one plane on each side, and a face that ends in a whole plane can have very different values.", "The cut breaks 20.1 La–S (2.93 Å) bonds per nm², for the two new faces together.", "The slab is bare and stoichiometric. A learned potential (PET-OMat) chose its cut and starting positions, from which r²SCAN+rVV10 relaxed it. A reconstruction may have been missed, and no other thickness was tried."], "values": {"surface_energy_J_per_m2": 1.59, "work_function_eV": 2.86, "tensile_surface_stress_averaged_over_directions_N_per_m": 0.3, "outer_atoms_move_out_from_slab_middle_A": {"La": -0.28}}, "measured": ["Measured on LaS (phase not stated): work function 4.15 eV (1700 K, thermionic emission).", "Measured on LaS (phase not stated): work function 3.73 eV (1500 K, thermionic emission)."], "structure": {"cell": {"a": 5.866}, "sites": [["La", "4a", 0, 0, 0], ["S", "4b", 0.5, 0.5, 0.5]], "relaxed_in": "r²SCAN+rVV10", "starting_structure": "a measured one from the Crystallography Open Database", "slab": {"atoms": 20, "thickness_A": 16.9, "surface_cell": {"a": 4.15, "b": 7.18, "gamma": 90.0}}}, "ground_state": {"method": "r²SCAN+rVV10", "program": "dft", "energy_above_hull_meV_per_atom": 0, "magnetic_order": "none"}, "notes_on_the_results": {"notes": ["Another cut of this face gives 1.53 J/m², as the mean of its two sides."]}, "run_times": {"this_property": ["The learned potential PET-OMat, first guess at the structure, which DFT may not use (2 atoms): 11 s on 4 vCPUs (AMD EPYC).", "The learned potential PET-OMat, screening and relaxations of candidate slabs, 3 runs (at most 112 atoms): from 21 s (1 face) to 33 s (7 faces) on 16 vCPUs, summing to 77 s.", "r²SCAN+rVV10 relaxation in a fixed cell, 5 runs (cell with vacuum): from 9 s (10 atoms, 81 k-points, 4 steps) to 36 s (32 atoms, 35 k-points, 5 steps) on 16 vCPUs (AMD EPYC), summing to 1.9 min.", "r²SCAN+rVV10 single point, 6 runs: from 17 s (2 atoms, 4,508 k-points) to 47 s (4 atoms, 2,240 k-points) on 4 vCPUs (AMD EPYC), summing to 3.1 min.", "r²SCAN+rVV10 single point, 4 runs (cell with vacuum): from 15 s (10 atoms, 196 k-points) to 40 s (20 atoms, 112 k-points) on 16 vCPUs (AMD EPYC), summing to 1.9 min.", "Together these used 94 vCPU-minutes.", "These runs were for 5 cuts of its faces together."]}}